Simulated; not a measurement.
{"formula": "MoF5", "space_group": "C2/c", "property": "refractive index and optical absorption", "method": {"name": "r²SCAN+U+rVV10 by independent particles, moved to HSE06's gap, without excitons, local fields, phonons or spin–orbit coupling", "program": "dft", "known_error": "We have no test on magnets, and in our tests on 54 other crystals with direct gaps over 1.2 eV, it missed the refractive index measured below the gap by 3% on average."}, "notes": ["In a magnet one shift for all transitions is crude, and those within an ion's own shell, which colour many such crystals, are missing. Local fields would lower the index and the absorption most for light polarised perpendicular to its chains.", "The onsets share the error of HSE06's gap. In our one test on a magnet of a 4d or 5d metal HSE06's gap was about 2 eV wider than the measured one, and in 44 magnetic insulators of 3d metals it missed by 0.7 eV on average.", "Coordinates of k are in the reciprocal axes of the conventional cell.", "The remaining notes are on the crystal's structure and ground state.", "r²SCAN+U+rVV10 can choose the wrong magnetic order, or give one to a crystal that really has none.", "A U can give moments to a compound with one d electron that really has none, as it does the metal SrVO₃, and VO₂, whose ions really pair."], "caution": "Some of these results are doubtful; see the notes after them.", "structure": {"cell": {"a": 5.181, "b": 9.119, "c": 7.228, "beta": 107.35}, "sites": [["Mo", "4c", 0.25, 0.25, 0], ["F", "4e", 0, 0.6724, 0.25], ["F", "8f", 0.0366, 0.1537, 0.4509], ["F", "8f", 0.1742, 0.4056, 0.1377]], "relaxed_in": "r²SCAN+U+rVV10 (U = 2.7 eV on Mo)", "starting_structure": "a calculated one from the Materials Project"}, "values": {"refractive_index_at_long_wavelengths": 1.73, "electronic_permittivity": 3.01, "refractive_index_at_589_nm": 1.8, "refractive_index_at_589_nm_by_polarisation": {"at 43° from c": 1.75, "along b": 1.8, "at 26° from a": 1.84}, "birefringence_at_long_wavelengths": 0.166, "birefringence_at_589_nm": 0.088, "abbe_number": null, "onset_of_direct_absorption_at_1_per_μm_eV": 2.03, "onset_above_band_gap_eV": 0.15, "onset_of_direct_absorption_at_10_per_μm_eV": 5.02, "direct_absorption_at_589_nm_per_μm": 1.3, "efficiency_of_an_ideal_solar_cell_0.5_μm_thick_by_direct_absorption_percent": 11.4}, "ground_state": {"method": "r²SCAN+U+rVV10", "program": "dft", "energy_above_hull_meV_per_atom": 61, "magnetic_order": "ferromagnetic", "kind_of_order_is_decided_in_this_method": false}, "notes_on_the_results": {"notes": ["Every transition is moved up by 0.45 eV, which makes the least direct gap 1.95 eV, as in HSE06. The band gap in HSE06 is 1.87 eV, and without phonons nothing is absorbed between the two.", "The transition across r²SCAN+U+rVV10's least direct gap, at a point near k = (0.51, 0.01, −0.53), is forbidden or nearly so: its Kane energy 2|p|²/m is under 0.01 eV. No transition at that point up to 3.0 eV higher has a mean Kane energy of 1 eV.", "Some polarisation reaches 1 per μm at 1.99 eV, but from 2.86 to 4.23 eV none does, and only at 4.90 eV do they all. The first polarisation lies nearly perpendicular to the bc plane and the last at 25° from a, 35° apart. In between, the strongest absorption falls back to 0.00 per μm, at 3.31 eV.", "Up to 9 eV, the mean ε₂, smoothed by 0.1 eV, has peaks of 0.21 at 2.2 eV, 4.2 at 5.7 eV, 4.3 at 6.3 eV and 0.99 at 8.6 eV.", "Light of 589 nm lies above the direct gap, so the index there is the real part of a complex one, which we haven't tested and which can change fast with the wavelength. The mean index doesn't rise from 656 nm to 486, where it is 1.80 and 1.77, so it has no Abbe number.", "Sunlight (AM1.5G) offers 17.6 mA/cm² above the band gap of 1.87 eV, of which a film 500 nm thick on a mirror, with no reflection at its front, absorbs 7.9 by direct transitions. With only the radiative loss of a perfect absorber with that gap, a film's efficiency would be 11.4%.", "A weaker band lies below the main absorption, and the onset at 1 per μm may be either's.", "The remaining notes are on the crystal's structure and ground state.", "The crystal's relaxation began in space group P2_1/c with 24 atoms in the primitive cell, and ended within 0.03 Å of the higher symmetry of space group C2/c.", "The crystal lies 61 meV per atom above another structure of this formula, one from the Materials Project in space group C2/m.", "The magnetic order is undecided, since the lowest states are too close to rank with confidence.", "The gap in r²SCAN+U+rVV10 may be too narrow, but a U on Mo or W can also open a gap in a crystal that is really a metal."]}, "run_times": {"this_property": ["HSE06 single point with band energies, 2 runs (12 atoms, 45 k-points, bands at 8 k-points, spin-polarised): 21 to 27 s each on 16 vCPUs (AMD EPYC).", "PBEsol+U single point, 2 runs (12 atoms, 18 k-points, spin-polarised): 8 s each on 4 vCPUs (Intel Xeon).", "PBEsol+U search for the lowest filling of the orbitals (12 atoms, 18 k-points, spin-polarised, light settings): 71 s on 4 vCPUs (Intel Xeon).", "r²SCAN+U+rVV10 single point with independent-particle optics (12 atoms, 245 k-points, 96 bands, k·p interpolation between the k-points, spin-polarised): 38 s on 16 vCPUs (Intel Xeon).", "r²SCAN+U+rVV10 single point with independent-particle optics (12 atoms, 245 k-points, 1 k-point for the optics, 28 empty bands, spin-polarised): 22 s on 16 vCPUs (Intel Xeon).", "Together these used 35 vCPU-minutes."]}}